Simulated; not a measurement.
{"series": "A film of a tetragonal (P4mm) perovskite-type crystal (001), 17 cation planes thick, ending in AO, at −2% strain, between RuO₂-ended SrRuO₃(001) electrodes", "what_changes": "the film", "about": "These values are gathered from the members' own records, and the series may have further members that aren't given here. A pair of members is compared in the methods that have both. The methods disagree on it if two put it in opposite orders, each by more than any stated margin, and it's otherwise too close to tell if one is within that margin. Signs are counted likewise. A percentage is null where the mean size is within the margin. Agreement between methods doesn't show that they're right.", "quantities": [{"quantity": "the electron barrier at the top electrode, with the polarisation pointing towards it, with HSE06's band edges, in eV", "methods_and_checks": ["Each is a shorted, periodic stack at 0 K, relaxed in r²SCAN+rVV10 in VASP from one domain, with interfaces that the learned potential PET-MAD proposed. The other methods are single points on that structure. The electrodes are strained onto the film, by amounts and in cells that can differ between members. An alloy is one ordered arrangement. A stack with an electrode of pure Fe, Co or Ni has collinear spin, and any other has no spin, even if it's magnetic. A barrier is the distance from the Fermi level to the film's band edge, extrapolated to its outermost cations along the straight line of the electrostatic potential at its middle's atoms, whose slope is the field. In a polar (001) fluorite that line is fitted with a tail from each face, which falls to 31% a plane, so its field is the one that the middle would have without the faces' distortions. The values with HSE06's edges are r²SCAN+rVV10's, moved by HSE06's shift of the edge in the film's bulk, so for one bulk their changes are r²SCAN+rVV10's own. These ideal interfaces miss our marks against measured ones, which are rough, oxidised and full of defects. Our 52 barriers with HSE06's edges are a mean of 0.6 eV (28%) off, counting three that we couldn't calculate as wholly wrong, and their changes between electrodes 0.47 eV (94%), with 71% of signs right. In GaN the Fermi level always came out too near the valence band, by up to 1.2 eV. In our own tests, HSE06 in the whole stack differed from its edges alone by a mean of 0.15 eV, and by up to 0.7 (25%). An electrode twice as thick moved two stacks' barriers by up to 0.07 eV (3%), and Quantum ESPRESSO matched VASP's PBEsol barriers to a mean of 0.01 eV (under 1%). Faces of nearly the same energy can have very different barriers, and the search can miss a lower one. Between HfO₂, Hf₀.₅Zr₀.₅O₂ and ZrO₂ on one electrode, beyond the usual shift between those films, 30% of the barriers differed by over 0.25 eV (14% of their mean), and the worst by 2.5 eV, which can reverse the change on switching. So such a difference may come from the face that was found, and not from the film or electrode."], "members": [{"member": "BaTiO₃", "note": "Its cell has 15 Å², with an electrode strained by up to 1%. It has doubts on the k-mesh, spin and carriers that may spill into the film in r²SCAN+rVV10.", "HSE06's edges on r²SCAN+rVV10's line-up": 0.4}, {"member": "PbTiO₃", "note": "Its cell has 14 Å², with an electrode strained by up to 3%. It has doubts on the k-mesh and spin. "}]}, {"quantity": "the electron barrier at the top electrode, with the polarisation pointing towards it, in eV", "methods_and_checks": ["Each is a shorted, periodic stack at 0 K, relaxed in r²SCAN+rVV10 in VASP from one domain, with interfaces that the learned potential PET-MAD proposed. The other methods are single points on that structure. The electrodes are strained onto the film, by amounts and in cells that can differ between members. An alloy is one ordered arrangement. A stack with an electrode of pure Fe, Co or Ni has collinear spin, and any other has no spin, even if it's magnetic. A barrier is the distance from the Fermi level to the film's band edge, extrapolated to its outermost cations along the straight line of the electrostatic potential at its middle's atoms, whose slope is the field. In a polar (001) fluorite that line is fitted with a tail from each face, which falls to 31% a plane, so its field is the one that the middle would have without the faces' distortions. These ideal interfaces miss our marks against measured ones, which are rough, oxidised and full of defects. Our 52 barriers with HSE06's edges are a mean of 0.6 eV (28%) off, counting three that we couldn't calculate as wholly wrong, and their changes between electrodes 0.47 eV (94%), with 71% of signs right. In GaN the Fermi level always came out too near the valence band, by up to 1.2 eV. In our own tests, HSE06 in the whole stack differed from its edges alone by a mean of 0.15 eV, and by up to 0.7 (25%). An electrode twice as thick moved two stacks' barriers by up to 0.07 eV (3%), and Quantum ESPRESSO matched VASP's PBEsol barriers to a mean of 0.01 eV (under 1%). Faces of nearly the same energy can have very different barriers, and the search can miss a lower one. Between HfO₂, Hf₀.₅Zr₀.₅O₂ and ZrO₂ on one electrode, beyond the usual shift between those films, 30% of the barriers differed by over 0.25 eV (14% of their mean), and the worst by 2.5 eV, which can reverse the change on switching. So such a difference may come from the face that was found, and not from the film or electrode."], "members": [{"member": "BaTiO₃", "note": "Its cell has 15 Å², with an electrode strained by up to 1%. It has doubts on the k-mesh, spin and carriers that may spill into the film in r²SCAN+rVV10.", "r²SCAN+rVV10": 0.0, "PBEsol": -0.19, "LDA": -0.24, "RPBE": -0.15, "TASK": 0.09}, {"member": "PbTiO₃", "note": "Its cell has 14 Å², with an electrode strained by up to 3%. It has doubts on the k-mesh and spin. ", "r²SCAN+rVV10": -0.29, "PBEsol": -0.31, "LDA": -0.32, "RPBE": -0.31, "TASK": -0.27}], "agreement": {"margin": 0.05, "all methods": {"on_each_member's_sign": {"agree": 1, "disagree": 1}, "on_each_pair's_order": {"agree": 1, "disagree": 0}}, "PBEsol against r²SCAN+rVV10": {"on_each_member's_sign": {"agree": 1, "disagree": 0, "too_close_to_tell": 1}, "on_each_pair's_order": {"agree": 1, "disagree": 0}, "mean_difference": -0.105, "mean_absolute_difference_as_percent_of_the_mean_size": 72.4, "mean_absolute_difference_in_changes_between_members_as_percent_of_their_mean_size": 58.6}, "LDA against r²SCAN+rVV10": {"on_each_member's_sign": {"agree": 1, "disagree": 0, "too_close_to_tell": 1}, "on_each_pair's_order": {"agree": 1, "disagree": 0}, "mean_difference": -0.135, "mean_absolute_difference_as_percent_of_the_mean_size": 93.1, "mean_absolute_difference_in_changes_between_members_as_percent_of_their_mean_size": 72.4}, "RPBE against r²SCAN+rVV10": {"on_each_member's_sign": {"agree": 1, "disagree": 0, "too_close_to_tell": 1}, "on_each_pair's_order": {"agree": 1, "disagree": 0}, "mean_difference": -0.085, "mean_absolute_difference_as_percent_of_the_mean_size": 58.6, "mean_absolute_difference_in_changes_between_members_as_percent_of_their_mean_size": 44.8}, "TASK against r²SCAN+rVV10": {"on_each_member's_sign": {"agree": 1, "disagree": 0, "too_close_to_tell": 1}, "on_each_pair's_order": {"agree": 1, "disagree": 0}, "mean_difference": 0.055, "mean_absolute_difference_as_percent_of_the_mean_size": 37.9, "mean_absolute_difference_in_changes_between_members_as_percent_of_their_mean_size": 24.1}}}, {"quantity": "the electron barrier at the top electrode, with the polarisation pointing away from it, with HSE06's band edges, in eV", "methods_and_checks": ["Each is a shorted, periodic stack at 0 K, relaxed in r²SCAN+rVV10 in VASP from one domain, with interfaces that the learned potential PET-MAD proposed. The other methods are single points on that structure. The electrodes are strained onto the film, by amounts and in cells that can differ between members. An alloy is one ordered arrangement. A stack with an electrode of pure Fe, Co or Ni has collinear spin, and any other has no spin, even if it's magnetic. A barrier is the distance from the Fermi level to the film's band edge, extrapolated to its outermost cations along the straight line of the electrostatic potential at its middle's atoms, whose slope is the field. In a polar (001) fluorite that line is fitted with a tail from each face, which falls to 31% a plane, so its field is the one that the middle would have without the faces' distortions. The values with HSE06's edges are r²SCAN+rVV10's, moved by HSE06's shift of the edge in the film's bulk, so for one bulk their changes are r²SCAN+rVV10's own. These ideal interfaces miss our marks against measured ones, which are rough, oxidised and full of defects. Our 52 barriers with HSE06's edges are a mean of 0.6 eV (28%) off, counting three that we couldn't calculate as wholly wrong, and their changes between electrodes 0.47 eV (94%), with 71% of signs right. In GaN the Fermi level always came out too near the valence band, by up to 1.2 eV. In our own tests, HSE06 in the whole stack differed from its edges alone by a mean of 0.15 eV, and by up to 0.7 (25%). An electrode twice as thick moved two stacks' barriers by up to 0.07 eV (3%), and Quantum ESPRESSO matched VASP's PBEsol barriers to a mean of 0.01 eV (under 1%). Faces of nearly the same energy can have very different barriers, and the search can miss a lower one. Between HfO₂, Hf₀.₅Zr₀.₅O₂ and ZrO₂ on one electrode, beyond the usual shift between those films, 30% of the barriers differed by over 0.25 eV (14% of their mean), and the worst by 2.5 eV, which can reverse the change on switching. So such a difference may come from the face that was found, and not from the film or electrode."], "members": [{"member": "BaTiO₃", "note": "Its cell has 15 Å², with an electrode strained by up to 1%. It has doubts on the k-mesh, spin and carriers that may spill into the film in r²SCAN+rVV10.", "HSE06's edges on r²SCAN+rVV10's line-up": 1.71}, {"member": "PbTiO₃", "note": "Its cell has 14 Å², with an electrode strained by up to 3%. It has doubts on the k-mesh and spin. ", "HSE06's edges on r²SCAN+rVV10's line-up": 2.11}]}, {"quantity": "the electron barrier at the top electrode, with the polarisation pointing away from it, in eV", "methods_and_checks": ["Each is a shorted, periodic stack at 0 K, relaxed in r²SCAN+rVV10 in VASP from one domain, with interfaces that the learned potential PET-MAD proposed. The other methods are single points on that structure. The electrodes are strained onto the film, by amounts and in cells that can differ between members. An alloy is one ordered arrangement. A stack with an electrode of pure Fe, Co or Ni has collinear spin, and any other has no spin, even if it's magnetic. A barrier is the distance from the Fermi level to the film's band edge, extrapolated to its outermost cations along the straight line of the electrostatic potential at its middle's atoms, whose slope is the field. In a polar (001) fluorite that line is fitted with a tail from each face, which falls to 31% a plane, so its field is the one that the middle would have without the faces' distortions. These ideal interfaces miss our marks against measured ones, which are rough, oxidised and full of defects. Our 52 barriers with HSE06's edges are a mean of 0.6 eV (28%) off, counting three that we couldn't calculate as wholly wrong, and their changes between electrodes 0.47 eV (94%), with 71% of signs right. In GaN the Fermi level always came out too near the valence band, by up to 1.2 eV. In our own tests, HSE06 in the whole stack differed from its edges alone by a mean of 0.15 eV, and by up to 0.7 (25%). An electrode twice as thick moved two stacks' barriers by up to 0.07 eV (3%), and Quantum ESPRESSO matched VASP's PBEsol barriers to a mean of 0.01 eV (under 1%). Faces of nearly the same energy can have very different barriers, and the search can miss a lower one. Between HfO₂, Hf₀.₅Zr₀.₅O₂ and ZrO₂ on one electrode, beyond the usual shift between those films, 30% of the barriers differed by over 0.25 eV (14% of their mean), and the worst by 2.5 eV, which can reverse the change on switching. So such a difference may come from the face that was found, and not from the film or electrode."], "members": [{"member": "BaTiO₃", "note": "Its cell has 15 Å², with an electrode strained by up to 1%. It has doubts on the k-mesh, spin and carriers that may spill into the film in r²SCAN+rVV10.", "r²SCAN+rVV10": 1.31, "PBEsol": 0.97, "LDA": 0.93, "RPBE": 1.06, "TASK": 1.53}, {"member": "PbTiO₃", "note": "Its cell has 14 Å², with an electrode strained by up to 3%. It has doubts on the k-mesh and spin. ", "r²SCAN+rVV10": 1.56, "PBEsol": 1.22, "LDA": 1.17, "RPBE": 1.3, "TASK": 1.87}], "agreement": {"margin": 0.05, "all methods": {"on_each_member's_sign": {"agree": 2, "disagree": 0}, "on_each_pair's_order": {"agree": 1, "disagree": 0}}, "PBEsol against r²SCAN+rVV10": {"on_each_member's_sign": {"agree": 2, "disagree": 0}, "on_each_pair's_order": {"agree": 1, "disagree": 0}, "mean_difference": -0.34, "mean_absolute_difference_as_percent_of_the_mean_size": 23.7, "mean_absolute_difference_in_changes_between_members_as_percent_of_their_mean_size": 0.0}, "LDA against r²SCAN+rVV10": {"on_each_member's_sign": {"agree": 2, "disagree": 0}, "on_each_pair's_order": {"agree": 1, "disagree": 0}, "mean_difference": -0.385, "mean_absolute_difference_as_percent_of_the_mean_size": 26.8, "mean_absolute_difference_in_changes_between_members_as_percent_of_their_mean_size": 4.0}, "RPBE against r²SCAN+rVV10": {"on_each_member's_sign": {"agree": 2, "disagree": 0}, "on_each_pair's_order": {"agree": 1, "disagree": 0}, "mean_difference": -0.255, "mean_absolute_difference_as_percent_of_the_mean_size": 17.8, "mean_absolute_difference_in_changes_between_members_as_percent_of_their_mean_size": 4.0}, "TASK against r²SCAN+rVV10": {"on_each_member's_sign": {"agree": 2, "disagree": 0}, "on_each_pair's_order": {"agree": 1, "disagree": 0}, "mean_difference": 0.265, "mean_absolute_difference_as_percent_of_the_mean_size": 18.5, "mean_absolute_difference_in_changes_between_members_as_percent_of_their_mean_size": 36.0}}}, {"quantity": "the upward polarisation in the film's middle, as a share of the bulk's at the same strain, after relaxing from the upward state", "methods_and_checks": ["Each is a shorted, periodic stack at 0 K, relaxed in r²SCAN+rVV10 in VASP from one domain, with interfaces that the learned potential PET-MAD proposed. The other methods are single points on that structure. The electrodes are strained onto the film, by amounts and in cells that can differ between members. An alloy is one ordered arrangement. A stack with an electrode of pure Fe, Co or Ni has collinear spin, and any other has no spin, even if it's magnetic. The barriers' changes on switching also miss our mark. Eight are a mean of 0.7 eV (130%) from measured ones, which is worse than guessing no change. SrRuO₃'s screening length on BaTiO₃ is 2.1 and 3.4 times two measured ones. An electrode twice as thick moved two stacks' changes by 0.05 eV (14 and 10%). Faces of nearly the same energy can have very different barriers, and the search can miss a lower one. Between HfO₂, Hf₀.₅Zr₀.₅O₂ and ZrO₂ on one electrode, beyond the usual shift between those films, 30% of the barriers differed by over 0.25 eV (14% of their mean), and the worst by 2.5 eV, which can reverse the change on switching. So such a difference may come from the face that was found, and not from the film or electrode."], "members": [{"member": "BaTiO₃", "note": "Its cell has 15 Å², with an electrode strained by up to 1%. It has doubts on the k-mesh, spin and carriers that may spill into the film in r²SCAN+rVV10.", "r²SCAN+rVV10": 0.78}, {"member": "PbTiO₃", "note": "Its cell has 14 Å², with an electrode strained by up to 3%. It has doubts on the k-mesh and spin. ", "r²SCAN+rVV10": 0.86}]}, {"quantity": "the top electrode's electron barrier with the polarisation pointing away from it, less that with it pointing towards it, in eV", "methods_and_checks": ["Each is a shorted, periodic stack at 0 K, relaxed in r²SCAN+rVV10 in VASP from one domain, with interfaces that the learned potential PET-MAD proposed. The other methods are single points on that structure. The electrodes are strained onto the film, by amounts and in cells that can differ between members. An alloy is one ordered arrangement. A stack with an electrode of pure Fe, Co or Ni has collinear spin, and any other has no spin, even if it's magnetic. A barrier is the distance from the Fermi level to the film's band edge, extrapolated to its outermost cations along the straight line of the electrostatic potential at its middle's atoms, whose slope is the field. In a polar (001) fluorite that line is fitted with a tail from each face, which falls to 31% a plane, so its field is the one that the middle would have without the faces' distortions. A cubic electrode on a perovskite starts from one registry in both polarities, and otherwise each polarity has its own lowest interfaces. A change in their bonding can outweigh the imperfect screening, and reverse the sign. The barriers' changes on switching also miss our mark. Eight are a mean of 0.7 eV (130%) from measured ones, which is worse than guessing no change. SrRuO₃'s screening length on BaTiO₃ is 2.1 and 3.4 times two measured ones. An electrode twice as thick moved two stacks' changes by 0.05 eV (14 and 10%). Faces of nearly the same energy can have very different barriers, and the search can miss a lower one. Between HfO₂, Hf₀.₅Zr₀.₅O₂ and ZrO₂ on one electrode, beyond the usual shift between those films, 30% of the barriers differed by over 0.25 eV (14% of their mean), and the worst by 2.5 eV, which can reverse the change on switching. So such a difference may come from the face that was found, and not from the film or electrode."], "members": [{"member": "BaTiO₃", "note": "Its cell has 15 Å², with an electrode strained by up to 1%. It has doubts on the k-mesh, spin and carriers that may spill into the film in r²SCAN+rVV10.", "r²SCAN+rVV10": 1.31, "PBEsol": 1.16, "LDA": 1.16, "RPBE": 1.21, "TASK": 1.45}, {"member": "PbTiO₃", "note": "Its cell has 14 Å², with an electrode strained by up to 3%. It has doubts on the k-mesh and spin. "}]}, {"quantity": "the top electrode's effective screening length, in Å", "methods_and_checks": ["Each is a shorted, periodic stack at 0 K, relaxed in r²SCAN+rVV10 in VASP from one domain, with interfaces that the learned potential PET-MAD proposed. The other methods are single points on that structure. The electrodes are strained onto the film, by amounts and in cells that can differ between members. An alloy is one ordered arrangement. A stack with an electrode of pure Fe, Co or Ni has collinear spin, and any other has no spin, even if it's magnetic. A barrier is the distance from the Fermi level to the film's band edge, extrapolated to its outermost cations along the straight line of the electrostatic potential at its middle's atoms, whose slope is the field. In a polar (001) fluorite that line is fitted with a tail from each face, which falls to 31% a plane, so its field is the one that the middle would have without the faces' distortions. The effective screening length is ε₀ times the barrier's change on switching, over the displacement field's. A cubic electrode on a perovskite starts from one registry in both polarities, and otherwise each polarity has its own lowest interfaces. A change in their bonding can outweigh the imperfect screening, and reverse the sign. The barriers' changes on switching also miss our mark. Eight are a mean of 0.7 eV (130%) from measured ones, which is worse than guessing no change. SrRuO₃'s screening length on BaTiO₃ is 2.1 and 3.4 times two measured ones. An electrode twice as thick moved two stacks' changes by 0.05 eV (14 and 10%). Faces of nearly the same energy can have very different barriers, and the search can miss a lower one. Between HfO₂, Hf₀.₅Zr₀.₅O₂ and ZrO₂ on one electrode, beyond the usual shift between those films, 30% of the barriers differed by over 0.25 eV (14% of their mean), and the worst by 2.5 eV, which can reverse the change on switching. So such a difference may come from the face that was found, and not from the film or electrode."], "members": [{"member": "BaTiO₃", "note": "Its cell has 15 Å², with an electrode strained by up to 1%. It has doubts on the k-mesh, spin and carriers that may spill into the film in r²SCAN+rVV10.", "r²SCAN+rVV10": 0.175}, {"member": "PbTiO₃", "note": "Its cell has 14 Å², with an electrode strained by up to 3%. It has doubts on the k-mesh and spin. "}]}, {"quantity": "the field along the polarisation, in MV/cm", "methods_and_checks": ["Each is a shorted, periodic stack at 0 K, relaxed in r²SCAN+rVV10 in VASP from one domain, with interfaces that the learned potential PET-MAD proposed. The other methods are single points on that structure. The electrodes are strained onto the film, by amounts and in cells that can differ between members. An alloy is one ordered arrangement. A stack with an electrode of pure Fe, Co or Ni has collinear spin, and any other has no spin, even if it's magnetic. A barrier is the distance from the Fermi level to the film's band edge, extrapolated to its outermost cations along the straight line of the electrostatic potential at its middle's atoms, whose slope is the field. In a polar (001) fluorite that line is fitted with a tail from each face, which falls to 31% a plane, so its field is the one that the middle would have without the faces' distortions. A cubic electrode on a perovskite starts from one registry in both polarities, and otherwise each polarity has its own lowest interfaces. A change in their bonding can outweigh the imperfect screening, and reverse the sign. The barriers' changes on switching also miss our mark. Eight are a mean of 0.7 eV (130%) from measured ones, which is worse than guessing no change. SrRuO₃'s screening length on BaTiO₃ is 2.1 and 3.4 times two measured ones. An electrode twice as thick moved two stacks' changes by 0.05 eV (14 and 10%). Faces of nearly the same energy can have very different barriers, and the search can miss a lower one. Between HfO₂, Hf₀.₅Zr₀.₅O₂ and ZrO₂ on one electrode, beyond the usual shift between those films, 30% of the barriers differed by over 0.25 eV (14% of their mean), and the worst by 2.5 eV, which can reverse the change on switching. So such a difference may come from the face that was found, and not from the film or electrode."], "members": [{"member": "BaTiO₃", "note": "Its cell has 15 Å², with an electrode strained by up to 1%. It has doubts on the k-mesh, spin and carriers that may spill into the film in r²SCAN+rVV10.", "r²SCAN+rVV10": -3.97, "PBEsol": -3.51, "LDA": -3.52, "RPBE": -3.65, "TASK": -4.37}, {"member": "PbTiO₃", "note": "Its cell has 14 Å², with an electrode strained by up to 3%. It has doubts on the k-mesh and spin. "}]}]}